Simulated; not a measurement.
{"title": "First ligand exchange, on β-Si₃N₄(0001) with 6.0 NH₂ and 6.0 NH per nm²: Si₂H₆ binds at N–H and loses SiH₃ as SiH₄", "sort": "first ligand exchange", "process": "Steps of this sort occur in a precursor's half-cycle of atomic layer deposition. These molecules and this surface are one of many combinations that were calculated for comparison, and need not be a working process.", "equation": "N–H* + Si₂H₆ → N–SiH₃* + SiH₄", "notation": "A star marks what is bound to the surface. SiH₃ is silyl.", "surface": "β-Si₃N₄(0001) with 6.0 NH₂ and 6.0 NH per nm²", "molecules": ["Si₂H₆, disilane", "SiH₄, silane"], "series": [{"series": "on several surfaces: Si₂H₆ binds at X–H and loses SiH₃ as SiH₄", "what_changes": "the surface", "here": "β-Si₃N₄(0001) with 6.0 NH₂ and 6.0 NH per nm²"}, {"series": "on β-Si₃N₄(0001) with 6.0 NH₂ and 6.0 NH per nm²: SiH₃L binds at N–H and loses L as HL", "what_changes": "the ligand L", "here": "SiH₃"}, {"series": "on β-Si₃N₄(0001) with 6.0 NH₂ and 6.0 NH per nm²: a precursor of Si binds at N–H and loses SiH₃ as SiH₄", "what_changes": "the rest of the precursor", "here": "Si₂H₆"}, {"series": "on β-Si₃N₄(0001) with 6.0 NH₂ and 6.0 NH per nm²: Si₂H₆ binds at N–H and loses L as HL", "what_changes": "which ligand L reacts", "here": "SiH₃"}], "method": {"slab": "The slab was cut from the bulk crystal, with five atomic planes. Its lowest layers are held at the bulk's places, and their cut bonds are capped with H. Its top was annealed with the learned potential PET-MAD-S 1.6, and r²SCAN+rVV10 then chose among several forms. The cell has r²SCAN+rVV10's own lattice constants. The crystal's own narrow channels run straight through the slab, to its held back. For this record DFT relaxed all but the 60 held atoms of the slab's 159 (Si₄₅N₆₉H₄₅), in a periodic cell of 13.16 by 13.16 Å at 120° (1.50 nm²) that is 25 Å high.", "dft": "Plane-wave PAW DFT in our DFT code, with a cutoff of 510 eV (around which the plane waves fade out), the Γ point alone, Gaussian smearing of 0.01 eV and a dipole correction. Each gas is one molecule in a box, at the same cutoff. Structures were converged on r²SCAN+rVV10's own forces, to 0.03 eV/Å unless a doubt says otherwise, by our optimiser, in which a learned potential only chooses the next point. Each energy is then a single point with a search for lower electronic states, magnetic ones included. The values in HSE06-D3(BJ), rev-vdW-DF2, RPBE and ωB97M-V are such single points on r²SCAN+rVV10's structures, and not those methods' own minima or saddles. RPBE has no dispersion term, so can put a state that dispersion binds, as it does a large adsorbed molecule, far too high.", "search": "Paths were searched with the potential PET-MAD (PET-MAD-S 1.6, learned from r²SCAN without spin), with D3(BJ) added. From 4 choices of reacting atoms it relaxed 218 poses with the bonds half made, tried to climb from 33 of them to saddles, and drove the bonds from 20 other starts, and found 20 paths, repeats included. The choices were of these sorts: at an NH₂ bonded to one Si, with that group's own hydrogen; at an NH bonded to two Si, with that group's own hydrogen; at an NH₂ bonded to one Si, whose proton is passed on by an NH bonded to two Si; at an NH bonded to two Si, whose proton is passed on by an NH₂ bonded to one Si. A second learned potential made 167 further searches for saddles and relaxed 200 poses of the adsorbed gas. 8 of the lowest paths were then tried in DFT. The record gives one that runs downhill from the gas if there is one, and otherwise the lowest, preferring those without side reactions. Each saddle has a negative curvature in DFT, and was followed down on both sides. A lower path, or another reaction altogether, may exist. Any barrier between the gas and the path's start wasn't searched for in DFT.", "clusters": "A value “on a cluster” is the slab's in ωB97M-V, plus the named method's less ωB97M-V's on H11NSi3, which is cut from each structure around the reacting atoms, with H on its 3 cut bonds. A gas is its own cluster. Those runs are our DFT code's, all-electron and scalar-relativistic, with the functionals in x2c-TZVPPall with added diffuse functions, and with no counterpoise correction. CCSD(T) is on restricted Hartree–Fock orbitals, with a frozen core and frozen natural orbitals, in x2c-TZVPPall, and MP2 adds the step to x2c-QZVPPall with diffuse functions, without extrapolating. Whatever the cluster leaves out, such as most of a molecule's binding by dispersion, stays the hybrid's. As a test of the cut, the change from r²SCAN+rVV10 to ωB97M-V in the barrier differs by 0.02 eV between cluster and slab, or 2% of that value.", "zero_point_terms": "They are harmonic, from the vibrations of 12 atoms at and around the reacting bonds, with all the others held. Each is for r²SCAN+rVV10's own states, and needn't suit a method whose value is between others.", "warnings": "The optimiser's points go through the program's interface for dynamics, which can warn of a trajectory's energy whenever the search jumps to an unrelated structure. A real change of electronic state at a given structure shows against its single point, and is then listed as a doubt."}, "known_errors": ["This sort of step missed our check against measurements. Against 4 measured apparent activation energies, of silanes with silica's OH and of water with Al–CH₃, with zero-point terms added, r²SCAN+rVV10 was off by 0.27 eV on average (31% of their mean size), and too low in 2. On the same structures the error was 0.26 eV (30%) in HSE06-D3(BJ), 0.28 eV (33%) in rev-vdW-DF2, 0.48 eV (56%) in RPBE. Of 5 differences over 0.3 eV between those cases, r²SCAN+rVV10 had the right sign in 3, and was off by 0.45 eV (55%) on average. One reference was measured in supercritical CO₂, and one is our slope through two measured rates. No barrier of a metal precursor, or on a nitride, was checked. As a rough test of energies, one molecule's ligand exchanges in r²SCAN+rVV10 released this share of a whole cycle's measured heat, which includes the film's condensation: 72% for Al₂O₃.", "In 97 random steps of this kind, searched with one potential, a second search with twice the tries found a path more than 0.1 eV lower, or one with no barrier, in 16, where barriers averaged 0.9 eV. Three slower ones hadn't ended, and neither search can find a mechanism that wasn't among its routes.", "On our structures, mostly of non-metals, VASP's single points repeated 133 of r²SCAN+rVV10's barriers to 0.008 eV on average (1% of their mean size), and 159 reaction energies to 0.012 eV (1%). A finer k-mesh moved such values by under 0.01 eV on average (under 1%), and by 0.17 eV at most.", "Energies are electronic ones, extrapolated to no smearing, with no zero-point, thermal or entropy terms and no spin–orbit coupling. They hold for this slab and coverage, and the slab's size wasn't varied for this case."], "reacting_bonds": {"site_and_mechanism": "at an NH₂ bonded to one Si, with that group's own hydrogen", "bonds_to_form": ["H137–Si164", "Si160–N134"], "bonds_to_break": ["N134–H137", "Si160–Si164"]}, "outcome": "One saddle was found on the path.", "values": [{"quantity": "barrier", "definition": "The energy of the saddle less that of the adsorbed complex. The path itself starts 0.09 eV above the latter, and no barrier between those two was calculated.", "eV": {"r²SCAN+rVV10": 1.32, "CCSD(T) on a cluster": 1.5, "HSE06-D3(BJ)": 1.22, "rev-vdW-DF2": 1.24, "RPBE": 1.29, "ωB97M-V": 1.43}, "agreement": "The slab's 4 methods with dispersion span 0.21 eV, or 16% of r²SCAN+rVV10's value.", "zero_point_term_to_add_eV": {"r²SCAN+rVV10": -0.07}}, {"quantity": "saddle's energy from the gas", "definition": "The energy of the saddle less that of the reactants apart. It's negative where the saddle lies below the gas's level.", "eV": {"r²SCAN+rVV10": 0.99, "CCSD(T) on a cluster": 1.08, "HSE06-D3(BJ)": 0.78, "rev-vdW-DF2": 0.99, "RPBE": 1.74, "ωB97M-V": 1.01}, "agreement": "The slab's 4 methods with dispersion agree on the sign, and span 0.23 eV, or 23% of r²SCAN+rVV10's value. RPBE, without dispersion, has the same sign as r²SCAN+rVV10.", "zero_point_term_to_add_eV": {"r²SCAN+rVV10": -0.02}}, {"quantity": "reverse barrier", "definition": "The energy of the saddle less that of the path's end.", "eV": {"r²SCAN+rVV10": 1.9, "CCSD(T) on a cluster": 2.14, "HSE06-D3(BJ)": 1.76, "rev-vdW-DF2": 1.81, "RPBE": 1.78, "ωB97M-V": 2.08}, "agreement": "The slab's 4 methods with dispersion span 0.32 eV, or 17% of r²SCAN+rVV10's value.", "zero_point_term_to_add_eV": {"r²SCAN+rVV10": -0.01}}, {"quantity": "largest rise", "definition": "Each method's own largest rise from one state to a later one, between the reactants and the products, among the states that it calculated. In r²SCAN+rVV10 it's from the adsorbed complex to the saddle.", "eV": {"r²SCAN+rVV10": 1.32, "CCSD(T) on a cluster": 1.5, "HSE06-D3(BJ)": 1.22, "rev-vdW-DF2": 1.24, "RPBE": 1.74, "ωB97M-V": 1.43}, "agreement": "The slab's 4 methods with dispersion span 0.21 eV, or 16% of r²SCAN+rVV10's value.", "zero_point_term_to_add_eV": {"r²SCAN+rVV10": -0.07}}, {"quantity": "adsorption energy", "definition": "The energy of the adsorbed complex less that of the reactants apart. It's negative where the gas binds, before it reacts. Only places near the reacting sites were searched.", "eV": {"r²SCAN+rVV10": -0.33, "CCSD(T) on a cluster": -0.42, "HSE06-D3(BJ)": -0.44, "rev-vdW-DF2": -0.26, "RPBE": 0.45, "ωB97M-V": -0.42}, "agreement": "The slab's 4 methods with dispersion agree on the sign, and span 0.18 eV, or 55% of r²SCAN+rVV10's value. RPBE, without dispersion, has the opposite sign to r²SCAN+rVV10.", "zero_point_term_to_add_eV": {"r²SCAN+rVV10": 0.05}}, {"quantity": "reaction energy", "definition": "The energy of the products apart less that of the reactants apart. It's negative where the step releases energy. The surface after was relaxed from this path's end, and may not be in its lowest form.", "eV": {"r²SCAN+rVV10": -0.7, "CCSD(T) on a cluster": -0.8, "HSE06-D3(BJ)": -0.71, "rev-vdW-DF2": -0.66, "RPBE": -0.28, "ωB97M-V": -0.81}, "agreement": "The slab's 4 methods with dispersion agree on the sign, and span 0.15 eV, or 21% of r²SCAN+rVV10's value. RPBE, without dispersion, has the same sign as r²SCAN+rVV10.", "zero_point_term_to_add_eV": {"r²SCAN+rVV10": -0.06}}, {"quantity": "reaction energy before anything leaves", "definition": "The energy of the path's end less that of the reactants apart.", "eV": {"r²SCAN+rVV10": -0.91, "CCSD(T) on a cluster": -1.06, "HSE06-D3(BJ)": -0.98, "rev-vdW-DF2": -0.83, "RPBE": -0.03, "ωB97M-V": -1.07}, "agreement": "The slab's 4 methods with dispersion agree on the sign, and span 0.24 eV, or 26% of r²SCAN+rVV10's value.", "zero_point_term_to_add_eV": {"r²SCAN+rVV10": -0.02}}, {"quantity": "desorption energy of what leaves", "definition": "The energy of the products apart less that of the path's end. It includes the surface's relaxation afterwards, and no barrier to it was searched for.", "eV": {"r²SCAN+rVV10": 0.21, "CCSD(T) on a cluster": 0.25, "HSE06-D3(BJ)": 0.27, "rev-vdW-DF2": 0.16, "RPBE": -0.25, "ωB97M-V": 0.26}, "agreement": "The slab's 4 methods with dispersion agree on the sign, and span 0.11 eV, or 52% of r²SCAN+rVV10's value. RPBE, without dispersion, has the opposite sign to r²SCAN+rVV10.", "zero_point_term_to_add_eV": {"r²SCAN+rVV10": -0.05}}], "rate_constants": {"about": "log₁₀ of rates in s⁻¹ over one saddle at one site, by harmonic transition-state theory. Each takes its method's energies, and r²SCAN+rVV10's quantum vibrations of the atoms that the zero-point terms cover, with those under 50 cm⁻¹ raised to that. The spread is that of the methods with dispersion. It isn't the whole error, since tunnelling, other paths, anharmonic motion and the other atoms' entropy are left out. None is given where a barrier is too low for the theory, or from a molecule that the method binds by under 3kT. They haven't been checked against measurements, and aren't rates of growth or etching.", "tables": [{"of": "From the gas over the saddle. It's for a free site and an ideal gas at 1 Torr, and holds while adsorbed molecules mostly desorb again. None is given where they would mostly fill the site.", "rates": [{"celsius": 100, "log10_per_second": {"r²SCAN+rVV10": -11.6, "CCSD(T) on a cluster": -12.9, "HSE06-D3(BJ)": -8.8, "rev-vdW-DF2": -11.6, "RPBE": -21.8, "ωB97M-V": -12.0}, "spread_in_decades": 4.1}, {"celsius": 200, "log10_per_second": {"r²SCAN+rVV10": -8.8, "CCSD(T) on a cluster": -9.8, "HSE06-D3(BJ)": -6.6, "rev-vdW-DF2": -8.8, "RPBE": -16.9, "ωB97M-V": -9.1}, "spread_in_decades": 3.2}, {"celsius": 300, "log10_per_second": {"r²SCAN+rVV10": -6.9, "CCSD(T) on a cluster": -7.8, "HSE06-D3(BJ)": -5.1, "rev-vdW-DF2": -6.9, "RPBE": -13.6, "ωB97M-V": -7.2}, "spread_in_decades": 2.7}, {"celsius": 400, "log10_per_second": {"r²SCAN+rVV10": -5.6, "CCSD(T) on a cluster": -6.3, "HSE06-D3(BJ)": -4.0, "rev-vdW-DF2": -5.6, "RPBE": -11.3, "ωB97M-V": -5.8}, "spread_in_decades": 2.3}]}, {"of": "From the adsorbed complex over the saddle. The molecule can desorb instead, so this doesn't rank gases by how readily they react.", "rates": [{"celsius": 100, "log10_per_second": {"r²SCAN+rVV10": -4.5, "CCSD(T) on a cluster": -6.9, "HSE06-D3(BJ)": -3.1, "rev-vdW-DF2": -3.4, "RPBE": null, "ωB97M-V": -5.9}, "spread_in_decades": 3.8}, {"celsius": 200, "log10_per_second": {"r²SCAN+rVV10": -0.9, "CCSD(T) on a cluster": -2.8, "HSE06-D3(BJ)": 0.2, "rev-vdW-DF2": -0.1, "RPBE": null, "ωB97M-V": -2.1}, "spread_in_decades": 3.0}, {"celsius": 300, "log10_per_second": {"r²SCAN+rVV10": 1.4, "CCSD(T) on a cluster": -0.2, "HSE06-D3(BJ)": 2.3, "rev-vdW-DF2": 2.0, "RPBE": null, "ωB97M-V": 0.4}, "spread_in_decades": 2.5}, {"celsius": 400, "log10_per_second": {"r²SCAN+rVV10": 3.0, "CCSD(T) on a cluster": 1.6, "HSE06-D3(BJ)": 3.8, "rev-vdW-DF2": 3.6, "RPBE": null, "ωB97M-V": 2.2}, "spread_in_decades": 2.2}]}, {"of": "Backwards from the path's end over the saddle. The molecule can desorb instead, so this doesn't rank gases by how readily they react.", "rates": [{"celsius": 100, "log10_per_second": {"r²SCAN+rVV10": -13.5, "CCSD(T) on a cluster": -16.8, "HSE06-D3(BJ)": -11.6, "rev-vdW-DF2": -12.3, "RPBE": null, "ωB97M-V": -16.0}, "spread_in_decades": 5.2}, {"celsius": 200, "log10_per_second": {"r²SCAN+rVV10": -8.1, "CCSD(T) on a cluster": -10.7, "HSE06-D3(BJ)": -6.6, "rev-vdW-DF2": null, "RPBE": null, "ωB97M-V": -10.1}}, {"celsius": 300, "log10_per_second": {"r²SCAN+rVV10": -4.6, "CCSD(T) on a cluster": -6.8, "HSE06-D3(BJ)": -3.4, "rev-vdW-DF2": null, "RPBE": null, "ωB97M-V": -6.2}}, {"celsius": 400, "log10_per_second": {"r²SCAN+rVV10": null, "CCSD(T) on a cluster": -4.0, "HSE06-D3(BJ)": -1.1, "rev-vdW-DF2": null, "RPBE": null, "ωB97M-V": -3.5}}]}]}, "notes": ["A separate search over sites and conformers found no product of this equation alone that lies more than 0.05 eV below this path's."], "states": {"about": "All of these are r²SCAN+rVV10's, unless a key names another method. An atom's number is its place in the cell, and a bonded neighbour is any atom within about 1.3 times the sum of the covalent radii, which at a saddle can be a mere contact. Energies count from the surface before the step, with any arriving gas far away. An imaginary wavenumber is from DFT's curvature along a direction that the optimiser's model gave, so its size is a lower limit. Stiff vibrations are the harmonic ones above 1300 cm⁻¹, of the atoms around the reacting bonds alone. Bader's charges are left out where their basins were doubtful, and on a slab with covalent bonds between like atoms, where their signs can mislead. Löwdin's are on another scale, and are too positive by the electrons that their orbitals miss, as their mean shows. A slab's gap and edges are those of the whole thin slab at its k-points, surface states and underside included, so they aren't the material's own. Where a molecule has no bound empty level, its LUMO is a state of its box. The dipole is the whole cell's, and is positive where its positive end is on top.", "in_order": [{"state": "the surface before the step", "is": "a minimum", "lengths_Å": {"N134–H137": 1.01}, "stiff_vibrations_per_cm": [1536, 3525, 3624], "bonded_neighbours_Å": {"N134": "H140 1.01, H137 1.01, Si86 1.73", "H137": "N134 1.01"}, "bader_charges_e": {"N134": -1.57, "H137": 0.36}, "loewdin_charges_e": {"N134": -0.89, "H137": 0.32, "mean of all atoms": 0.05}, "gap_eV": {"r²SCAN+rVV10": 3.73, "HSE06-D3(BJ)": 4.21}, "band_edges_from_the_vacuum_eV": {"r²SCAN+rVV10": {"highest_filled": -4.25, "lowest_empty": -0.52}, "HSE06-D3(BJ)": {"highest_filled": -4.84, "lowest_empty": -0.63}}, "dipole_e_Å": 0.76}, {"state": "the arriving gas", "is": "a molecule of Si₂H₆", "lengths_Å": {"Si160–Si164": 2.33}, "stiff_vibrations_per_cm": [2207, 2215, 2216, 2216, 2226, 2226], "bonded_neighbours_Å": {"Si160": "H161 1.48, H162 1.48, H163 1.48, Si164 2.33", "Si164": "H167 1.48, H165 1.48, H166 1.48, Si160 2.33"}, "loewdin_charges_e": {"Si160": 0.4, "Si164": 0.4, "mean of all atoms": 0.05}, "homo_lumo_gap_eV": {"r²SCAN+rVV10": 7.19, "HSE06-D3(BJ)": 7.47}}, {"state": "the adsorbed complex", "is": "a minimum off the path, the lowest that was found with the gas whole, which may lie at another site", "energy_eV": -0.33, "lengths_Å": {"Si160–Si164": 2.34, "Si160–N144": 3.25, "Si160–N133": 3.26}, "bonded_neighbours_Å": {"N133": "H139 1.01, H136 1.01, Si85 1.73", "N144": "H150 1.01, H145 1.01, Si90 1.73", "Si160": "H162 1.46, H161 1.49, H163 1.49, Si164 2.34", "Si164": "H165 1.49, H166 1.49, H167 1.49, Si160 2.34"}, "loewdin_charges_e": {"N133": -0.88, "N144": -0.88, "Si160": 0.4, "Si164": 0.36, "mean of all atoms": 0.05}, "gap_eV": {"r²SCAN+rVV10": 3.83, "HSE06-D3(BJ)": 4.32}, "dipole_e_Å": 0.54}, {"state": "the path's start", "is": "a minimum", "energy_eV": -0.25, "lengths_Å": {"H137–Si164": 3.35, "Si160–N134": 3.25, "N134–H137": 1.02, "Si160–Si164": 2.34}}, {"state": "the saddle", "is": "a saddle", "energy_eV": 0.99, "lengths_Å": {"H137–Si164": 2.39, "Si160–N134": 1.82, "N134–H137": 1.07, "Si160–Si164": 3.05}, "angles_deg": {"N134–H137–Si164": 141, "Si160–Si164–H137": 44, "H137–N134–Si160": 92, "Si164–Si160–N134": 81}, "imaginary_wavenumber_per_cm": 142, "bonded_neighbours_Å": {"N134": "H140 1.05, H137 1.07, Si160 1.82, Si86 1.82", "H137": "N134 1.07", "Si160": "H163 1.47, H162 1.48, H161 1.50, N134 1.82", "Si164": "H166 1.51, H167 1.51, H165 1.52"}, "bader_charges_e": {"N134": -1.84, "H137": 0.4, "Si160": 2.81, "Si164": 1.53}, "loewdin_charges_e": {"N134": -0.8, "H137": 0.29, "Si160": 0.76, "Si164": -0.14, "mean of all atoms": 0.05}, "gap_eV": {"r²SCAN+rVV10": 3.26, "HSE06-D3(BJ)": 3.58}, "dipole_e_Å": -0.38}, {"state": "the path's end", "is": "a minimum", "energy_eV": -0.91, "lengths_Å": {"H137–Si164": 1.48, "Si160–N134": 1.71, "N134–H137": 3.39, "Si160–Si164": 4.57}, "stiff_vibrations_per_cm": [2150, 2194, 2205, 2208, 2209, 2246, 2268, 3436], "bonded_neighbours_Å": {"N134": "H140 1.02, Si160 1.71, Si86 1.73", "H137": "Si164 1.48", "Si160": "H163 1.49, H162 1.49, H161 1.49, N134 1.71", "Si164": "H165 1.48, H137 1.48, H167 1.49, H166 1.49"}, "bader_charges_e": {"N134": -2.04, "H137": -0.69, "Si160": 2.92, "Si164": 2.76}, "loewdin_charges_e": {"N134": -0.96, "H137": -0.1, "Si160": 0.85, "Si164": 0.53, "mean of all atoms": 0.05}, "gap_eV": {"r²SCAN+rVV10": 3.93, "HSE06-D3(BJ)": 4.41}, "dipole_e_Å": 0.42}, {"state": "the surface after the step", "is": "a minimum", "lengths_Å": {"Si160–N134": 1.71}, "stiff_vibrations_per_cm": [2157, 2181, 2207, 3428], "bonded_neighbours_Å": {"N134": "H140 1.02, Si160 1.71, Si86 1.73", "Si160": "H163 1.49, H162 1.49, H161 1.49, N134 1.71"}, "bader_charges_e": {"N134": -2.05, "Si160": 2.92}, "loewdin_charges_e": {"N134": -0.97, "Si160": 0.86, "mean of all atoms": 0.05}, "gap_eV": {"r²SCAN+rVV10": 3.91, "HSE06-D3(BJ)": 4.39}, "band_edges_from_the_vacuum_eV": {"r²SCAN+rVV10": {"highest_filled": -4.54, "lowest_empty": -0.63}, "HSE06-D3(BJ)": {"highest_filled": -5.13, "lowest_empty": -0.73}}, "dipole_e_Å": 0.52}, {"state": "the leaving gas", "is": "a molecule of SiH₄", "lengths_Å": {"H137–Si164": 1.48}, "stiff_vibrations_per_cm": [2236, 2241, 2242, 2242], "bonded_neighbours_Å": {"H137": "Si164 1.48", "Si164": "H166 1.48, H137 1.48, H167 1.48, H165 1.48"}, "bader_charges_e": {"H137": -0.69, "Si164": 2.77}, "loewdin_charges_e": {"H137": -0.08, "Si164": 0.56, "mean of all atoms": 0.05}, "homo_lumo_gap_eV": {"r²SCAN+rVV10": 8.8, "HSE06-D3(BJ)": 8.97}}]}, "structures": {"about": "Positions in Å of the reacting groups and the atoms that hold them, with the vacuum along +z. The slab is periodic in its plane, so two bonded atoms may be printed a cell apart. The minima and saddles are r²SCAN+rVV10's.", "the path's start": "Si86 1.53 9.81 13.03; N134 1.87 9.00 14.52; H137 1.62 8.01 14.49; H140 2.82 9.05 14.86; Si160 2.38 10.21 17.50; H161 2.49 11.43 16.66; H162 2.66 10.62 18.90; H163 3.47 9.28 17.09; Si164 0.25 9.28 17.27; H165 -0.56 10.11 16.34; H166 -0.44 9.30 18.59; H167 0.28 7.87 16.81", "the saddle": "Si86 1.51 9.85 12.97; N134 1.75 8.83 14.46; H137 0.82 8.90 14.97; H140 1.86 7.85 14.10; Si160 2.69 9.17 15.97; H161 4.07 8.90 15.45; H162 2.73 10.58 16.40; H163 2.50 8.15 17.02; Si164 -0.13 9.68 17.02; H165 -0.96 10.93 16.82; H166 0.48 9.96 18.37; H167 -1.21 8.69 17.39", "the path's end": "Si86 1.53 9.82 13.02; N134 1.97 8.96 14.45; H137 -0.56 10.17 16.36; H140 1.80 7.96 14.37; Si160 2.52 9.52 15.97; H161 4.00 9.66 16.06; H162 1.98 10.87 16.31; H163 2.10 8.56 17.03; Si164 -1.76 10.90 16.82; H165 -2.43 11.61 15.72; H166 -1.34 11.88 17.86; H167 -2.70 9.94 17.45"}, "run_times": ["search for the step's paths with the learned potential PET-MAD and D3(BJ) (167 atoms): 13,174 s on 16 vCPUs (AMD EPYC).", "first guesses at the step's saddles with the learned potential PET-MAD and D3(BJ) (167 atoms): 338 s on 16 vCPUs (Intel Xeon).", "searches for saddles and their ends with a learned potential, and not DFT, 3 runs (167 atoms): 44 to 688 s each on one shared H100.", "turning groups about their bonds, with no energies: 4 s on 4 vCPUs (AMD EPYC).", "relaxations with a learned potential, and not DFT, 2 runs (162 to 167 atoms): 23 to 44 s each on one shared H100.", "checks of the proposed structures with the learned potential PET-MAD and D3(BJ), 2 runs (167 atoms): 83 to 158 s each on 8 vCPUs (Intel Xeon).", "r²SCAN+rVV10 relaxation in our DFT code, with the learned potential PET-MAD choosing the steps, 10 runs (159 to 167 atoms): 33 to 106 s each on 16 vCPUs (AMD EPYC, Intel Xeon).", "r²SCAN+rVV10 single point in our DFT code, with a search for lower electronic states, 13 runs (159 to 167 atoms): 46 to 85 s each on 16 vCPUs (AMD EPYC).", "r²SCAN+rVV10 relaxation of a molecule in our DFT code, with the learned potential PET-MAD choosing the steps, 3 runs (5 to 8 atoms): 24 to 28 s each on 8 vCPUs (AMD EPYC).", "r²SCAN+rVV10 single point of a molecule in our DFT code, with a search for lower electronic states, 3 runs (5 to 8 atoms): 24 to 34 s each on 8 vCPUs (AMD EPYC).", "r²SCAN+rVV10 search for saddles and their ends in our DFT code, with the learned potential PET-MAD choosing the steps (167 atoms): 1,773 s on 16 vCPUs (AMD EPYC).", "search for the lowest product with the learned potential PET-MAD and D3(BJ) (167 atoms): 970 s on 16 vCPUs (AMD EPYC).", "rev-vdW-DF2 single point of a molecule in our DFT code, with a search for lower electronic states, 2 runs (5 to 8 atoms): 18 to 33 s each on 8 vCPUs (AMD EPYC, Intel Xeon).", "RPBE single point of a molecule in our DFT code, with a search for lower electronic states, 2 runs (5 to 8 atoms): 13 to 14 s each on 8 vCPUs (AMD EPYC, Intel Xeon).", "HSE06-D3(BJ) single point of a molecule in our DFT code, with a search for lower electronic states, 2 runs (5 to 8 atoms): 24 to 29 s each on 8 vCPUs (AMD EPYC, Intel Xeon).", "ωB97M-V single point of a molecule in our DFT code, with a search for lower electronic states, 2 runs (5 to 8 atoms): 27 to 94 s each on 8 vCPUs (AMD EPYC).", "rev-vdW-DF2 single point in our DFT code, with a search for lower electronic states (159 atoms): 39 s on 16 vCPUs (AMD EPYC).", "RPBE single point in our DFT code, with a search for lower electronic states (159 atoms): 32 s on 16 vCPUs (Intel Xeon).", "HSE06-D3(BJ) single point in our DFT code, with a search for lower electronic states (159 atoms): 13 s on one H200.", "ωB97M-V single point in our DFT code, with a search for lower electronic states (159 atoms): 23 s on one H200.", "rev-vdW-DF2 single points on 4 structures in our DFT code, with a search for lower electronic states (167 atoms): 194 s on 16 vCPUs (Intel Xeon).", "RPBE single points on 4 structures in our DFT code, with a search for lower electronic states (167 atoms): 113 s on 16 vCPUs (AMD EPYC).", "HSE06-D3(BJ) single points on 4 structures in our DFT code, with a search for lower electronic states (167 atoms): 44 s on one H200.", "ωB97M-V single points on 4 structures in our DFT code, with a search for lower electronic states (167 atoms): 94 s on one H200.", "r²SCAN+rVV10 force constants by finite differences in our DFT code, 5 runs (159 to 167 atoms): 188 to 700 s each on 16 vCPUs (AMD EPYC).", "r²SCAN+rVV10 force constants by finite differences in our DFT code, 2 runs (5 to 8 atoms): 71 to 283 s each on 8 vCPUs (AMD EPYC, Intel Xeon).", "single points of a molecule or a capped cluster in HSE06-D3(BJ), ωB97M-V, r²SCAN+rVV10, in a triple-zeta basis, in our DFT code, 7 runs (5 to 15 atoms): 5 to 12 s each on 8 vCPUs (AMD EPYC, Intel Xeon).", "CCSD(T) of a molecule or a capped cluster in a triple-zeta basis, with MP2 in a quadruple-zeta one, in our DFT code, 7 runs (5 to 15 atoms): 8 to 104 s each on 8 vCPUs (AMD EPYC, Intel Xeon)."]}